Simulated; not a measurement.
{"material": "A monolayer of In₂Te₃, of α-In₂Se₃'s type", "series": ["A monolayer of In₂Te₃: the biaxial strain changes", "Monolayers of α-In₂Se₃'s type, with X and In: the element X changes", "Monolayers of α-In₂Se₃'s type, with Te and X: the element X changes", "Monolayers of α-In₂Se₃'s type, with X–In–Te–In–Te from the bottom: the element X changes", "Monolayers of α-In₂Se₃'s type, with Te–X–Te–In–Te from the bottom: the element X changes", "Monolayers of α-In₂Se₃'s type, with Te–In–X–In–Te from the bottom: the element X changes"], "method": "Plane-wave PAW DFT in VASP, with static nuclei and a dipole correction, for a free-standing layer. It's relaxed in r²SCAN+rVV10 at 500 eV and 9×9 k-points, and everything is relaxed again in each of r²SCAN, PBEsol and LDA. In PBEsol and LDA, in which some of its forms have small gaps, the energies of its path and forms are instead from single points on those structures, with 18×18 k-points. The polar form's lattice is relaxed. HSE06 gives single points on the r²SCAN+rVV10 structures, at 350 eV and 6×6 k-points. Levels are generalised Kohn–Sham ones, on the mesh and the lines of symmetry, or for HSE06 on its mesh and at the main method's edges and valleys. Spin–orbit coupling is left out unless it's named, and starts with spin were tried in r²SCAN+rVV10. The layer's type of structure is assumed, and it may never have been made in that form. The polar form is tested by shaking it and relaxing it again without symmetry, in one cell. A reversal is the same in every cell, on the polar form's lattice. Its path is a climbing-image elastic band without symmetry, by way of the lowest of several forms that lie midway between the polarities. Any other of those that lies under that band's top gets a band too, and the lowest top, to within 1%, is the barrier. It's tested for a lower way beside it, by its curvatures or, if it's a midway form, by a shake. HSE06's barrier is the summit of a curve through its energies and slopes at every point of r²SCAN+rVV10's path, or of r²SCAN's on that method's lattice, whichever is lower, and not its own saddle's. Where a path has both halves, only the lower one counts, since with its image it makes a whole path. Real layers switch by nuclei and moving walls, so the barrier gives no coercive field or Curie temperature. The FFT grids are set by hand, so that compared runs share them, and VASP warns wherever one is under its accurate size.", "definitions": "The cell is hexagonal, with 5 atoms. In the polar form the planes are stacked as AbBcA from the bottom, so that the lower metal is fourfold and the upper one sixfold, and reversal swaps those. The polar shift is the middle anion's height over the metals' mean. A metal counts as sixfold if its second distance to that anion is under 1.38 times its first, unless both metals' are over 1.3 times and they have slid over 0.3 of the lattice constant from the stacking AbCaB. The potential's step is the electrostatic potential in the vacuum above less that below, and so is positive where the dipole points up. An electron's vacuum level is that much higher below than above. The polarisation is the dipole per area, which is ε₀ times the step. The barrier is the top of the path over the polar form, with that form's lattice held.", "known_errors": ["Against measurements, r²SCAN+rVV10's mean absolute error, as a share of their mean, is 0.4% for lattice constants (16 values; 8% in changes between like cases, with 15 of 16 the right way; mark met); 21% for polar displacements in the types of NbOI₂ and CuInP₂S₆ (8 values, mostly too low; 33% in changes between like cases, with 5 of 5 the right way; mark missed); 5% for the metals' pairing in NbOI₂'s type (3 values, mostly too high; 16% in changes between like cases, with 3 of 3 the right way; mark met); and it's right on whether one cell is polar, antipolar or centred for 17 of 17 compounds (mark met). The marks are our own, and were set beforehand. Nearly all those measurements are of bulk crystals, and some at room temperature. They don't include the lattices of SnS, SnSe, GeS or GeSe, on which the methods differ far more.", "Polarisations and barriers weren't checked against measurements. In an early sample of these monolayers, r²SCAN+rVV10's barriers differ from the RPA's by 4.6% (4 cases, mostly above, and 8% at worst). A barrier depends steeply on the lattice. Repeats with other shakes and four times the search found no lower form, and moved the relaxed barriers by up to 0.2 meV a cell in SnS, GeSe and In₂Se₃, and 2.5 meV (0.9%) in CuInP₂S₆.", "In an early sample, Quantum ESPRESSO differs from VASP by 0.1% (2 cases, mostly below, and 0.8% at worst) in the polarisation, and 3.0% (2 cases, and 47% at worst) in the barrier. Each such percentage is the sum of the differences' sizes over the sum of the values'. A later case can differ by more than the sample's worst.", "Band edges and gaps weren't checked against measurements. These methods' gaps, HSE06's included, are usually under a free layer's quasiparticle gap."], "doubts": ["Some of these results are doubtful; see the notes after them."], "verdict": {"r²SCAN+rVV10": "The polar form is a local minimum.", "r²SCAN": "The polar form is a local minimum.", "PBEsol": "The polar form is a local minimum.", "LDA": "The polar form is a local minimum.", "methods_agree_on_whether_it_has_a_stable_polar_form": "yes", "lower_forms": "Another form, listed below or met on the path of reversal, lies under it by at least 13 meV a cell in LDA."}, "form_relaxed_from_a_polar_start": {"r²SCAN+rVV10": {"lattice_A": [4.327], "thickness_A": 7.35, "polar_shift_A": 0.46}, "r²SCAN": {"lattice_A": [4.356], "thickness_A": 7.33, "polar_shift_A": 0.462}, "PBEsol": {"lattice_A": [4.309], "thickness_A": 7.32, "polar_shift_A": 0.477}, "LDA": {"lattice_A": [4.267], "thickness_A": 7.28, "polar_shift_A": 0.473}, "r²SCAN+rVV10_bonds_A": ["In: 1 Te at 2.72, 3 Te at 2.84", "In: 3 Te at 2.90, 3 Te at 3.08"], "polarisation_pC_per_m": {"r²SCAN+rVV10": -8.9, "r²SCAN": -8.75, "PBEsol": -8.0, "LDA": -8.19, "HSE06": -9.11}, "potential's_step_V": {"r²SCAN+rVV10": -1.005, "r²SCAN": -0.988, "PBEsol": -0.903, "LDA": -0.925, "HSE06": -1.029}, "gap_eV": {"r²SCAN+rVV10": 1.011, "r²SCAN": 1.003, "PBEsol": 0.678, "PBEsol with spin–orbit coupling": 0.589, "LDA": 0.658, "HSE06": 1.291}, "valence_and_conduction_edges_against_the_vacuum_above_eV": {"r²SCAN+rVV10": [-5.798, -4.786], "r²SCAN": [-5.813, -4.81], "PBEsol": [-5.489, -4.811], "PBEsol with spin–orbit coupling": [-5.34, -4.751], "LDA": [-5.622, -4.964], "HSE06": [-5.974, -4.683]}, "their_places": {"r²SCAN+rVV10": ["0.29 of the way from Γ to M", "M"], "PBEsol with spin–orbit coupling": ["Γ", "Γ"], "HSE06": ["0.29 of the way from Γ to M", "Γ"]}}, "other_forms'_energies_on_that_lattice_meV_per_cell": {"with sixfold metals and the middle anion centred (AbCaB)": {"r²SCAN+rVV10": 196.04, "r²SCAN": 268.95, "PBEsol": 130.93, "LDA": 99.29, "HSE06": 316.47}, "with sixfold metals and the middle anion off-centre": {"r²SCAN+rVV10": 51.25, "r²SCAN": 94.39, "PBEsol": 27.84, "LDA": 10.96}, "polar, but stacked as AbBaC": {"r²SCAN+rVV10": 11.12, "r²SCAN": 9.73, "PBEsol": 14.55, "LDA": 16.92}, "with both metals fourfold": {"r²SCAN": 83.12}}, "other_forms'_energies_on_their_own_lattices_meV_per_cell": {"with sixfold metals and the middle anion centred (AbCaB)": {"r²SCAN+rVV10": 145.72, "r²SCAN": 223.14, "PBEsol": 71.02, "LDA": 37.79}, "with sixfold metals and the middle anion off-centre": {"r²SCAN+rVV10": 29.1, "r²SCAN": 75.01, "PBEsol": 2.03, "LDA": -13.38}, "polar, but stacked as AbBaC": {"r²SCAN+rVV10": 10.86, "r²SCAN": 9.51, "PBEsol": 14.23, "LDA": 16.52}, "with both metals fourfold": {"r²SCAN": 78.53}}, "reversal_with_the_lattice_held": {"barrier_meV_per_cell": {"r²SCAN+rVV10": 51.25, "r²SCAN": 83.26, "PBEsol": 46.96, "LDA": 42.59, "HSE06": 62.54}, "HSE06's_summit_on_each_method's_path_meV_per_cell": {"r²SCAN+rVV10": 99.98, "r²SCAN": 62.54}, "methods_agree_that_the_top_is_above_the_polar_form": "yes", "route": {"r²SCAN+rVV10": "By the form with sixfold metals and the middle anion off-centre, which is its top to within 0.5 meV.", "r²SCAN": "Relaxed along its whole length. On part of it both metals are fourfold. Its halves differ, and the barrier is the lower one's, which with its image makes a whole path.", "PBEsol": "By the form with sixfold metals and the middle anion off-centre, with a top on each side of that.", "LDA": "By the form with sixfold metals and the middle anion off-centre, with a top on each side of that."}, "r²SCAN+rVV10_path": {"note": "The second half is the first one's image.", "distance_over_all_atoms_A": [0.0, 0.29, 0.59, 0.88, 1.19, 1.49, 1.8, 2.13, 2.43, 2.71], "energy_meV_per_cell": [0.0, 3.6, 11.3, 22.3, 33.9, 42.3, 47.7, 49.6, 51.0, 51.2], "HSE06_energy_meV_per_cell": [0.0, 4.7, 13.9, 28.0, 44.3, 58.4, 71.0, 81.6, 90.8, 100.0], "polar_shift_A": [0.46, 0.46, 0.43, 0.4, 0.35, 0.29, 0.22, 0.14, 0.07, 0.0], "potential's_step_V": [-1.01, -1.01, -0.97, -0.93, -0.86, -0.76, -0.64, -0.47, -0.29, 0.0], "bonds_at_the_top_A": ["In: 1 Te at 2.84, 1 Te at 2.86, 1 Te at 2.88, 1 Te at 2.94, 1 Te at 3.30, 1 Te at 3.67"], "largest_force_left_at_the_top_eV_per_A": 0.002}}, "other_forms_in_larger_cells": {"search": "The learned potential PET-MAD relaxed 96 shaken starts in cells of 1×1, 2×1, 1×2, 3×1 and 2×2, on the polar form's lattice. r²SCAN+rVV10 then roughly relaxed its lowest other forms, which can lead back to one that is listed above.", "r²SCAN+rVV10": [{"cell": "2×1", "energy_over_the_polar_form_meV_per_cell": 28.0, "space_group_within_0.1_A": "P2_1", "size_of_its_step_V": 0.0, "thickness_A": 7.25}, {"cell": "1×1", "energy_over_the_polar_form_meV_per_cell": 0.0, "space_group_within_0.1_A": "P3m1", "size_of_its_step_V": 1.0, "thickness_A": 7.35}]}, "r²SCAN+rVV10_structure_relaxed_from_a_polar_start": {"cell_A": [[3.7476, -2.1637, 0.0], [3.7476, 2.1637, 0.0], [0.0, 0.0, 22.0]], "fractional_positions": {"Te": "0.0000 0.0000 0.3329; 0.3333 0.3333 0.5184; 0.0000 0.0000 0.6668", "In": "0.3333 0.3333 0.3948; 0.6667 0.6667 0.6003"}}, "notes_on_the_results": {"doubts": ["In PBEsol and LDA the gap closes with no polar shift or at the top, so those energies depend more on the k-mesh."]}, "run_times": ["r²SCAN+rVV10 relaxation in VASP, 6 runs (5 atoms): 138 to 432 s each on 8 vCPUs (AMD EPYC, Intel Xeon).", "r²SCAN+rVV10 single point and bands in VASP (5 atoms): 133 s on 16 vCPUs (AMD EPYC).", "r²SCAN+rVV10 relaxation in VASP, 10 runs (5 to 10 atoms): 376 to 1,752 s each on 16 vCPUs (AMD EPYC, Intel Xeon).", "r²SCAN+rVV10 elastic band in VASP, 2 runs (5 atoms): 142 to 1,867 s each on 32 vCPUs (AMD EPYC).", "r²SCAN relaxation in VASP, 6 runs (5 atoms): 59 to 250 s each on 8 vCPUs (AMD EPYC, Intel Xeon).", "r²SCAN single point and bands in VASP (5 atoms): 100 s on 16 vCPUs (Intel Xeon).", "r²SCAN relaxation in VASP, 8 runs (5 atoms): 374 to 1,804 s each on 16 vCPUs (AMD EPYC, Intel Xeon).", "r²SCAN elastic band in VASP (5 atoms): 1,499 s on 32 vCPUs (AMD EPYC).", "PBEsol relaxation in VASP, 14 runs (5 atoms): 46 to 642 s each on 8 vCPUs (AMD EPYC, Intel Xeon).", "PBEsol single point and bands in VASP (5 atoms): 63 s on 8 vCPUs (Intel Xeon).", "PBEsol single point and bands with spin–orbit coupling in VASP (5 atoms): 221 s on 16 vCPUs (AMD EPYC).", "PBEsol elastic band in VASP (5 atoms): 1,449 s on 32 vCPUs (AMD EPYC).", "PBEsol single points in VASP, 5 runs (5 atoms): 37 to 89 s each on 8 vCPUs (AMD EPYC, Intel Xeon).", "PBEsol single points in VASP, 15 runs (5 atoms): 55 to 276 s each on 16 vCPUs (AMD EPYC, Intel Xeon).", "LDA relaxation in VASP, 14 runs (5 atoms): 52 to 454 s each on 8 vCPUs (AMD EPYC, Intel Xeon).", "LDA single point and bands in VASP (5 atoms): 78 s on 8 vCPUs (AMD EPYC).", "LDA elastic band in VASP (5 atoms): 667 s on 32 vCPUs (AMD EPYC).", "LDA single points in VASP, 5 runs (5 atoms): 35 to 56 s each on 8 vCPUs (Intel Xeon).", "LDA single points in VASP, 15 runs (5 atoms): 66 to 308 s each on 16 vCPUs (AMD EPYC, Intel Xeon).", "HSE06 single point in VASP, 26 runs (5 atoms): 154 to 793 s each on 32 vCPUs (AMD EPYC, Intel Xeon).", "r²SCAN+rVV10 single points with spin in VASP (5 atoms): 624 s on 16 vCPUs (AMD EPYC).", "r²SCAN+rVV10 single points with spin in VASP (5 atoms): 262 s on 8 vCPUs (AMD EPYC).", "a search for other forms with the learned potential PET-MAD (20 atoms): 143 s on 16 vCPUs (AMD EPYC).", "r²SCAN+rVV10 single points in VASP (10 atoms): 121 s on 16 vCPUs (AMD EPYC).", "r²SCAN+rVV10 single points in VASP (5 atoms): 42 s on 8 vCPUs (AMD EPYC)."]}